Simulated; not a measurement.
{"material": "amorphous C₅₆Si₄₄ at 2.352 g/cm³", "family": "covalent amorphous films", "design": {"base": "Si", "second": "C", "second_percent": 56, "third": null, "third_percent": 0, "fourth": null, "fourth_percent": 0, "packing": 89}, "nominal_atomic_percent": {"C": 56.0, "Si": 44.0}, "method": "One cell of this glass, which learned potentials quenched from the melt and DFT then relaxed. One cell's values scatter about the glass's. Springs hindered gas molecules from forming while it was hot, and where there is Si they also hinder any O from bonding to C or H. The density is an input. So fast a quench leaves far more dangling bonds than a real film has, and the composition may really crystallise or unmix. VASP then calculated the cells in r²SCAN+rVV10 at one k-point, without spin. A cell counts as relaxed if no force is over 0.15 eV/Å. A learned potential proposes how the ions follow a strain or a field, and directions in which it slides are pinned. That can leave one cell's modulus a fifth too high. The moduli are Voigt's averages, an upper bound. Neighbours are counted within 0.4 Å of the sum of their covalent radii but not across four-membered rings, and their means are over the atoms other than hydrogen. The mean bond length averages each kind of bond's median, and leaves out bonds to hydrogen. The formation energy is from the elements' crystals and molecules, whose runs had their own cutoff and k-meshes, with no correction. The electrons' responses are plain r²SCAN's. The spectrum is of independent electrons on a finer mesh, with the empty bands raised by HSE06's shift. The index is at 633 nm, from ε∞ in a finite field, with that spectrum's dispersion. A defect's absorption can pull a cell's index below √ε∞.", "check_against_measurements": {"summary": "Against measurements on deposited films, at their measured densities, this method's mean error, and its root-mean-square error in a change, were: Young's modulus 15% high and 31% (9 cases, and 4 with no value); index 31% high and 76% (10 cases, and 7 with no value); dielectric constant κ 4% low and 23% (13 cases, and 1 with no value). Over amorphous materials of all sorts, they were 1% high and 2% for 50 bond lengths, and 1% high and 13% for 53 coordination numbers. The index did no better than predicting no change. No formation energy or thermal conductivity was compared.", "properties": {"Young's modulus": {"bar": "missed, with an error in a change of 31%, against a bar of 22% and 143% for predicting no change", "least_change_taken_as_resolved": "37%"}, "dielectric constant κ": {"bar": "missed, with an error in a change of 23%, against a bar of 15% and 40% for predicting no change", "least_change_taken_as_resolved": "27%"}, "mean bond length": {"bar": "missed, with an error in a change of 2.7% among films, against a bar of 2% and 22% for predicting no change", "least_change_taken_as_resolved": "4%"}, "mean coordination number": {"bar": "missed, with an error in a change of 13% (15% among films), against a bar of 10% and 69% for predicting no change", "least_change_taken_as_resolved": "17%"}}, "failed": {"refractive index": "an error in a change of 76%, against a bar of 3.5% and 18% for predicting no change"}}, "atoms_in_the_cell": {"C": 56, "Si": 44}, "density_g_per_cm3": 2.352, "youngs_modulus_gpa": 208.02, "mean_coordination": 3.8, "mean_bond_length_angstrom": 1.888, "formation_energy_ev_per_atom": 0.4, "pressure_gpa": -9.621, "bulk_modulus_gpa": 101.911, "shear_modulus_gpa": 89.679, "hse06_gap_between_levels_at_gamma_ev": 0.262, "failures": ["It gave no response to a field. Its gap in r²SCAN is under 0.25 eV, which is too narrow for a finite field."], "structure_from_the_learned_potential": {"cubic_cell_side_angstrom": 11.045, "positions_angstrom": {"C": [[2.137, 3.531, 7.03], [9.319, 1.592, 7.734], [6.521, 5.843, 0.004], [3.613, 10.569, 8.71], [2.49, 6.567, 7.251], [6.278, 6.99, 3.121], [8.689, 4.567, 4.762], [7.325, 3.846, 2.158], [0.959, 5.886, 9.553], [10.38, 7.179, 7.238], [6.963, 8.928, 0.777], [2.387, 2.019, 2.943], [8.259, 8.631, 5.885], [6.661, 3.243, 10.109], [5.118, 5.165, 5.949], [11.01, 10.069, 5.862], [7.85, 6.945, 2.732], [0.744, 4.056, 7.574], [6.004, 8.566, 9.08], [7.726, 3.389, 6.767], [1.107, 1.807, 2.531], [9.847, 0.764, 0.54], [7.814, 7.144, 5.814], [4.418, 10.177, 1.733], [10.383, 7.564, 4.153], [7.178, 0.254, 9.462], [6.182, 2.39, 4.705], [4.93, 2.006, 3.853], [9.055, 1.461, 3.837], [0.602, 2.3, 5.487], [0.206, 7.607, 0.627], [8.64, 5.793, 8.941], [1.209, 2.6, 10.337], [1.53, 10.894, 0.359], [7.929, 2.177, 7.46], [4.487, 10.45, 0.19], [4.706, 3.399, 0.899], [4.899, 2.265, 7.702], [4.616, 8.092, 5.58], [0.4, 10.434, 4.342], [6.108, 10.0, 3.815], [8.517, 0.518, 5.05], [5.928, 10.77, 6.679], [8.843, 9.871, 2.882], [3.374, 0.029, 5.583], [6.824, 0.905, 1.475], [9.632, 4.796, 9.968], [10.095, 9.956, 9.486], [8.788, 7.19, 9.647], [8.837, 4.229, 6.211], [1.91, 2.641, 5.831], [8.45, 9.419, 7.192], [10.448, 8.626, 1.302], [2.386, 2.157, 9.822], [3.219, 7.737, 10.206], [3.885, 4.798, 9.055]], "Si": [[8.874, 6.432, 4.215], [6.442, 10.669, 0.065], [7.777, 4.694, 10.164], [3.671, 5.158, 7.025], [0.744, 6.047, 7.671], [5.776, 8.765, 2.349], [7.917, 3.185, 3.75], [0.336, 4.133, 9.464], [9.145, 0.483, 9.591], [3.362, 3.093, 8.461], [1.824, 10.008, 5.589], [5.864, 3.544, 6.213], [8.515, 8.481, 1.744], [6.962, 7.625, 10.361], [8.657, 0.551, 2.096], [0.551, 1.467, 0.719], [10.457, 3.033, 6.762], [10.552, 9.11, 3.188], [1.993, 7.871, 0.431], [3.18, 1.672, 4.677], [11.024, 1.292, 4.005], [10.747, 10.122, 0.105], [2.652, 9.868, 1.359], [5.517, 0.385, 2.773], [2.751, 6.303, 9.243], [9.502, 11.003, 6.598], [4.008, 2.785, 2.37], [6.502, 2.736, 0.957], [7.885, 9.885, 4.422], [2.978, 7.967, 6.192], [5.873, 6.752, 5.192], [6.542, 1.938, 8.796], [10.331, 8.279, 5.768], [9.527, 8.522, 8.528], [5.181, 4.468, 10.464], [4.306, 0.436, 7.299], [10.467, 6.491, 10.451], [6.825, 9.893, 8.108], [8.815, 6.039, 7.089], [4.98, 9.853, 5.309], [3.025, 0.343, 10.215], [6.881, 5.59, 1.857], [4.351, 9.118, 9.64], [6.959, 1.084, 5.852]]}}, "structure_relaxed_by_dft": {"cubic_cell_side_angstrom": 11.045, "positions_angstrom": {"C": [[2.157, 3.534, 7.041], [9.329, 1.581, 7.738], [6.536, 5.843, 0.008], [3.634, 10.585, 8.708], [2.468, 6.547, 7.237], [6.214, 6.982, 3.114], [8.65, 4.587, 4.79], [7.32, 3.863, 2.174], [0.975, 5.877, 9.576], [10.406, 7.156, 7.266], [6.941, 8.929, 0.775], [2.379, 2.023, 2.946], [8.042, 8.61, 5.91], [6.672, 3.236, 10.101], [5.108, 5.152, 5.931], [0.024, 10.08, 5.907], [7.842, 6.977, 2.744], [0.742, 4.037, 7.587], [6.006, 8.564, 9.086], [7.713, 3.371, 6.773], [1.093, 1.802, 2.523], [9.826, 0.759, 0.497], [7.751, 7.154, 5.854], [4.425, 10.199, 1.747], [10.295, 7.656, 4.244], [7.197, 0.233, 9.446], [6.188, 2.387, 4.698], [4.937, 2.006, 3.829], [9.066, 1.477, 3.835], [0.622, 2.271, 5.506], [0.206, 7.608, 0.63], [8.643, 5.8, 8.964], [1.222, 2.613, 10.345], [1.498, 10.908, 0.357], [7.932, 2.168, 7.459], [4.465, 10.44, 0.173], [4.73, 3.432, 0.91], [4.901, 2.267, 7.695], [4.574, 8.104, 5.537], [0.43, 10.422, 4.329], [6.098, 10.004, 3.796], [8.52, 0.503, 5.046], [5.939, 10.753, 6.671], [8.829, 9.898, 2.858], [3.408, 0.037, 5.575], [6.829, 0.912, 1.457], [9.651, 4.775, 10.027], [10.085, 9.939, 9.452], [8.781, 7.2, 9.66], [8.825, 4.252, 6.227], [1.933, 2.643, 5.854], [8.461, 9.35, 7.121], [10.462, 8.61, 1.317], [2.413, 2.145, 9.829], [3.195, 7.767, 10.143], [3.915, 4.812, 9.045]], "Si": [[8.804, 6.49, 4.262], [6.439, 10.665, 0.064], [7.802, 4.691, 10.169], [3.659, 5.139, 7.022], [0.746, 5.981, 7.701], [5.756, 8.766, 2.353], [7.883, 3.157, 3.783], [0.364, 4.114, 9.496], [9.144, 0.481, 9.578], [3.364, 3.089, 8.489], [1.853, 10.048, 5.571], [5.834, 3.513, 6.22], [8.494, 8.495, 1.73], [6.976, 7.622, 10.378], [8.66, 0.574, 2.067], [0.552, 1.49, 0.705], [10.478, 2.98, 6.783], [10.511, 9.18, 3.201], [2.022, 7.884, 0.436], [3.188, 1.673, 4.672], [0.003, 1.275, 4.016], [10.763, 10.14, 0.074], [2.684, 9.89, 1.306], [5.526, 0.395, 2.758], [2.751, 6.298, 9.215], [9.506, 10.974, 6.575], [3.999, 2.784, 2.359], [6.518, 2.733, 0.946], [7.853, 9.906, 4.386], [2.962, 7.971, 6.212], [5.79, 6.737, 5.143], [6.528, 1.924, 8.788], [10.718, 8.216, 5.835], [9.523, 8.488, 8.515], [5.199, 4.485, 10.45], [4.316, 0.442, 7.277], [10.464, 6.466, 10.443], [6.82, 9.893, 8.104], [8.804, 6.034, 7.123], [4.969, 9.858, 5.277], [2.992, 0.355, 10.202], [6.855, 5.634, 1.872], [4.351, 9.146, 9.646], [6.95, 1.063, 5.836]]}}, "run_times": ["melt and quenches on learned NEPs in LAMMPS, and an anneal on PET-MAD-S 1.6, 6 runs (100 atoms): 4,918 to 5,260 s each on 4 vCPUs (AMD EPYC).", "r²SCAN+rVV10 relaxation in VASP, 6 runs (100 atoms): 427 to 551 s each on 16 vCPUs (AMD EPYC, Intel Xeon).", "r²SCAN response to a field in VASP (100 atoms): 1,356 s on 16 vCPUs (AMD EPYC).", "r²SCAN response to a field in VASP (again, by damped steps, as the Born charges had missed their sum rule) (100 atoms): 6,770 s on 16 vCPUs (AMD EPYC).", "r²SCAN+rVV10 force constants in VASP (100 atoms): 863 s on 16 vCPUs (Intel Xeon).", "r²SCAN+rVV10 elastic constants in VASP, 6 runs (100 atoms): 741 to 1,163 s each on 16 vCPUs (AMD EPYC).", "HSE06 levels in VASP, 4 runs (100 atoms): 94 to 1,006 s each on 16 vCPUs (AMD EPYC, Intel Xeon).", "r²SCAN optical spectrum in VASP, 4 runs (100 atoms): 303 to 758 s each on 16 vCPUs (AMD EPYC, Intel Xeon).", "r²SCAN response to a field in VASP, with no result, 3 runs: 47 to 124 s each on 16 vCPUs (AMD EPYC, Intel Xeon)."]}